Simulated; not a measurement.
{"formula": "Mg4PdIn2", "space_group": "Cmmm", "property": "orbital make-up of the electronic states", "method": {"name": "r²SCAN, with Löwdin's projections of the states", "program": "our DFT code", "known_error": "In our tests on 61 crystals, our DFT code and VASP agreed within 0.05 eV on a centre and 1 point on a share nine times in ten, but another choice of orbitals often changes a share by 10 to 60% of itself, and typically moves a centre by 0.1 eV, or by 0.3 for an early metal's d and 0.7 for a metal's p."}, "notes": ["Our DFT code projects the states on free atoms' orbitals, made orthogonal by Löwdin's method, and our own script averages over energy, so counts and shares are approximate.", "A shell's centre is the mean energy of the middle 80% of its filled states, over all its element's atoms, and its marks are the means around their 10% and 90% points. Its count includes its share of the bonds, so a formally empty shell has one too.", "Energies are from the Fermi level, and states are counted down to −12 eV, or −17 for In 5s and In 5p. A shell may have gaps between its marks, so its centre is a mean and needn't be a level. Weight in a distant band can pull a mark far out, and the centre too.", "Densities of states are of both spins, and are converged to about 5%, except beside narrow peaks and in dips. Those at the Fermi level are averaged over about 0.1 eV, so beside a steep edge they take in its tail.", "The rest of the states lies in shells that aren't named, such as most elements' outer s, or in no orbital, as between the atoms. Most metals' empty p shells aren't projected on, so their neighbours' counts and shares take in part of that weight.", "These states are calculated without spin–orbit coupling, which would split In 5p."], "structure": {"cell": {"a": 7.424, "b": 8.7, "c": 4.611}, "sites": [["Mg", "4e", 0.25, 0.25, 0], ["Mg", "4j", 0, 0.195, 0.5], ["Pd", "2a", 0, 0, 0], ["In", "4h", 0.3053, 0, 0.5]], "relaxed_in": "r²SCAN", "starting_structure": "a calculated one from the Alexandria database"}, "values": {"filled_shells": {"Pd 4d": {"electrons_per_atom": 9.6, "centre_eV": -3.28, "lower_mark_eV": -4.0, "upper_mark_eV": -2.3}, "In 5s": {"electrons_per_atom": 1.5, "centre_eV": -5.86, "lower_mark_eV": -8.1, "upper_mark_eV": -1.6}, "In 5p": {"electrons_per_atom": 3.1, "centre_eV": -2.74, "lower_mark_eV": -5.8, "upper_mark_eV": -0.6}}, "states_at_the_fermi_level_per_eV_per_atom": 0.28, "mean_states_per_eV_per_atom_in_ranges_from_the_fermi_level": {"−1.5 to 0 eV": 0.36, "−0.3 to 0 eV": 0.27, "0 to 0.3 eV": 0.34, "0 to 1.5 eV": 0.32}, "shares_at_the_fermi_level_percent": {"In 5p": 46, "In 5s": 11, "Pd 4d": 7, "the rest": 35}, "states_at_the_fermi_level_per_eV_per_atom_of_its_element": {"Pd 4d": 0.14, "In 5s": 0.11, "In 5p": 0.46}}, "ground_state": {"method": "r²SCAN", "program": "our DFT code", "energy_above_hull_meV_per_atom": 77, "magnetic_order": "none"}, "notes_on_the_results": {"notes": ["Within 1.5 eV of the Fermi level the density of states, per eV and atom and averaged over about 0.1 eV, is highest (0.43) at −1.35 eV. Within 1.5 eV of the Fermi level it is lowest (0.26) at −0.05 eV."]}, "run_times": {"this_property": ["Our DFT code, r²SCAN single point with density of states (7 atoms, 392 k-points, 2,016-point k-mesh for the density of states): 18 s on 16 vCPUs (AMD EPYC)."]}}